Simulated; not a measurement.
{"material": "amorphous Zr₅₃Hf₂₆La₂₁ oxide", "family": "amorphous high-κ oxides", "design": {"base": "Zr", "second": "La", "second_percent": 21, "third": "Hf", "third_percent": 26, "fourth": null, "fourth_percent": 0, "nitrogen": 0}, "nominal_atomic_percent": {"Hf": 8.98, "La": 7.25, "O": 65.46, "Zr": 18.31}, "method": "The learned potential PET-MAD-S 1.6 cooled 6 melts of about 100 atoms (starting temperature 4300 to 4500 K) at 95 to 290 K/ps, with its pressure corrected to DFT's, to 45% of their starting temperature, and then to 300 K in a few ps. r²SCAN+rVV10 then relaxed each glass's atoms and volume at 0 K. Springs kept the hot anions from pairing. So fast a quench leaves more disorder than a real glass has, and the composition may really crystallise or unmix. VASP then calculated the cells in r²SCAN+rVV10 at one k-point, without spin. A cell counts as relaxed if no force is over 0.15 eV/Å. A learned potential proposes how the ions follow a strain or a field, and directions in which it slides are pinned. That can leave one cell's modulus a fifth too high. The moduli are Voigt's averages, an upper bound. Neighbours are counted within 1.32 times the cation's usual distance to its three nearest anions, and their means are over the cations. The mean bond length averages each kind of bond's median. The formation energy is from the elements' crystals and molecules, whose runs had their own cutoff and k-meshes, with no correction. The electrons' responses are plain r²SCAN's. The spectrum is of independent electrons on a finer mesh, with the empty bands raised by HSE06's shift. Tauc's line is fitted where α is 30,000 to 200,000 per cm, and no gap is given where it ends well below the cells' lowest transitions. The index is at 633 nm, from ε∞ in a finite field, with that spectrum's dispersion.", "check_against_measurements": {"summary": "Against measurements on dense films and bulk glasses of oxides and oxynitrides, this method's mean error, and its root-mean-square error in a change, were: density 1% low and 5% (45 cases); Young's modulus 18% low and 21% (29 cases); index 1% high and 3% (34 cases); dielectric constant κ 3% low and 37% (76 cases); Tauc gap 13% low and 23% (31 cases, and 1 with no value). Over amorphous materials of all sorts, they were 1% high and 2% for 50 bond lengths, and 1% high and 13% for 53 coordination numbers. No formation energy or thermal conductivity was compared.", "properties": {"density": {"bar": "met", "least_change_taken_as_resolved": "12%"}, "Young's modulus": {"bar": "missed, with an error in a change of 21% (23% among films), against a bar of 11% and 64% for predicting no change", "least_change_taken_as_resolved": "26%"}, "refractive index": {"bar": "missed, with an error in a change of 4.1% among films, against a bar of 3.5% and 19% for predicting no change", "least_change_taken_as_resolved": "7%"}, "dielectric constant κ": {"bar": "missed, with an error in a change of 37% (45% among films), against a bar of 15% and 90% for predicting no change", "least_change_taken_as_resolved": "57%"}, "Tauc gap": {"bar": "missed, with an error in a change of 23%, against a bar of 9% and 39% for predicting no change", "least_change_taken_as_resolved": "26%"}, "mean bond length": {"bar": "missed, with an error in a change of 2.7% among films, against a bar of 2% and 22% for predicting no change", "least_change_taken_as_resolved": "4%"}, "mean coordination number": {"bar": "missed, with an error in a change of 13% (15% among films), against a bar of 10% and 69% for predicting no change", "least_change_taken_as_resolved": "17%"}}}, "known_limit": "In the comparison with measurements, five of nine films with much La or Zr had a calculated κ of 1.6 to 1.8 times the measured one, though two of LaLuO₃ had a third too little. So a rise in κ that comes from adding either may not be real.", "density_g_per_cm3": {"mean": 6.694, "standard_error": 0.121, "cells": 6}, "youngs_modulus_gpa": {"mean": 122.188, "standard_error": 5.633, "cells": 6}, "refractive_index": {"mean": 2.126, "standard_error": 0.006, "cells": 4}, "static_dielectric_constant": {"mean": 23.139, "standard_error": 0.387, "cells": 4}, "tauc_gap_ev": {"mean": 5.239, "standard_error": 0.033, "cells": 4}, "mean_coordination": {"mean": 6.635, "standard_error": 0.1, "cells": 6}, "mean_bond_length_angstrom": {"mean": 2.216, "standard_error": 0.007, "cells": 6}, "formation_energy_ev_per_atom": {"mean": -3.72, "standard_error": 0.006, "cells": 6}, "reuss_lower_bound_on_youngs_modulus_gpa": 107.559, "neighbours": {"Hf": {"O": {"number": 6.333, "median_distance_angstrom": 2.103}}, "La": {"O": {"number": 7.705, "median_distance_angstrom": 2.51}}, "O": {"Hf": {"number": 0.868, "median_distance_angstrom": 2.103}, "La": {"number": 0.86, "median_distance_angstrom": 2.51}, "Zr": {"number": 1.774, "median_distance_angstrom": 2.129}}, "Zr": {"O": {"number": 6.355, "median_distance_angstrom": 2.129}}}, "spectrum": {"note": "Near and below the gap it includes the defect states that so fast a quench leaves.", "photon_energy_ev": [4.2, 4.7, 5.2, 5.7, 6.2, 6.7, 7.2, 7.7, 8.2], "epsilon_2": [0.0, 0.0, 0.036, 0.387, 1.487, 3.172, 4.715, 5.381, 5.577]}, "notes_on_the_results": {"remarks": ["1 of the 6 melts showed Bragg peaks at first, and ended amorphous only when cooled again, faster.", "HSE06's highest filled and lowest empty levels at Γ, which may be a defect's, lie 5.12, 5.17, 4.98, 5.01 eV apart in the cells. It puts the six levels on each side of the gap 1.13 eV further apart, on average, than r²SCAN does.", "Tauc's line is fitted to the cells' mean r²SCAN spectrum of independent electrons, raised by that much, where α is 30,000 to 200,000 cm⁻¹. α first reaches 10,000 cm⁻¹ at 5.40 eV and 100,000 cm⁻¹ at 6.00 eV.", "The cells' own indices are 2.127, 2.112, 2.139, 2.126, and those cells' mean density is 6.642 g/cm³."]}, "run_times": ["melt and quench on the learned potential PET-MAD-S 1.6 (with VASP's single points, to correct its pressure), 6 runs (96 to 104 atoms): 6,571 to 11,717 s each on 4 vCPUs (AMD EPYC).", "r²SCAN+rVV10 relaxation in VASP, 6 runs (96 to 104 atoms): 499 to 1,305 s each on 16 vCPUs (AMD EPYC, Intel Xeon).", "r²SCAN response to a field in VASP, 4 runs (99 to 104 atoms): 2,224 to 5,062 s each on 16 vCPUs (AMD EPYC).", "r²SCAN+rVV10 force constants in VASP, 4 runs (99 to 104 atoms): 932 to 1,712 s each on 16 vCPUs (AMD EPYC, Intel Xeon).", "r²SCAN+rVV10 elastic constants in VASP, 6 runs (96 to 104 atoms): 1,156 to 2,658 s each on 16 vCPUs (AMD EPYC, Intel Xeon).", "HSE06 levels in VASP, 4 runs (99 to 104 atoms): 320 to 590 s each on 16 vCPUs (AMD EPYC, Intel Xeon).", "r²SCAN optical spectrum in VASP, 4 runs (99 to 104 atoms): 656 to 1,487 s each on 16 vCPUs (Intel Xeon)."]}